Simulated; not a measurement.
{"step": "Ti(N(CH3)2)3* → Ti(N(CH3)2)2* + N(CH3)2*", "face": "C49-TiSi₂(021)", "about": "Part of a network of reactions for the thermal atomic layer deposition of TiSi2 on itself. The slab was cut from the crystal at rev-vdW-DF2's lattice (a = 3.537, b = 13.585, c = 3.572 Å), and is 8.6 Å thick, with its lowest 56% of atoms held and Si outermost. In rev-vdW-DF2 it had the lowest surface energy, by only 0.1%, of 34 endings of 9 low-index faces that aren't polar, each in its smallest cell, at chemical potentials midway between those of the film's equilibria with its two neighbouring solids. In rev-vdW-DF2's tests of this slab with Cl, CO and an adatom, a finer k-mesh than the energies' moved an energy of adsorption by up to 0.010 eV (0.7%), a wider cell (where the site was the same) by 0.01 eV (0.8%), and more held layers by 0.04 eV (3.3%), where the percentages are of those energies' mean size. By rev-vdW-DF2's static energies this ending would take up more Si even at the film's Si-poor limit, so a lone fragment here binds to a face that would probably be partly covered. The solid TiSi2 of a cycle's reactions is the usual form, against which this one's static energy is -0.015 eV an atom in rev-vdW-DF2. The film is taken to be this form of the crystal, though it may grow in another, or be amorphous.", "method": "Plane-wave PAW DFT in our DFT code. rev-vdW-DF2 made the structures and vibrations, from starts that learned potentials proposed, and r²SCAN+rVV10, optB88-vdW and RPBE are single points on those structures. optB88-vdW is close kin to rev-vdW-DF2, so their agreement shows little, and RPBE has no dispersion, so it binds large fragments too weakly. A star marks what is adsorbed. Each fragment is alone in its cell on a clean face, where a film that grows is crowded and rough. Energies are electronic, with no zero-point energy unless they say so. The slab is Ti42Si84, with its lowest 70 atoms held, in a cell of 1.90 nm² by 27.5 Å, with a dipole correction. Its k-mesh is 2×2 shifted for structures and 2×2 shifted for energies, which are extrapolated from a Gaussian smearing of 0.2 eV. Each energy had a search for lower electronic states. rev-vdW-DF2's also tested for a magnet, and the other methods have spin only where it found one. Wavenumbers are with the slab held still, so by the reduced mass the stretch of a bond to one of its atoms is too low, by up to about half where that atom is much the lighter. Reactants and products are each at their lowest found, and apart, from runs that aren't among those timed here. Atoms count as bonded within 1.22 times the sum of their covalent radii plus 0.1 Å, and hollows of different stacking aren't told apart.", "search": "The learned potential PET-MAD began 18 scans and 40 guesses with the bonds half made, and refined the lowest, which it also tried at 24 other places. Another learned potential climbed from 32 copies of the lowest tops. DFT tried 1 of the lowest paths, and a lower one may exist. Moves between sites and conformers are taken to be faster than the step. One calculator jumped between all these structures, which is the likely cause of any warning on its trajectory's energy.", "known_errors": ["Against 15 barriers of small molecules on Ru, Rh, Ir and NiAl, derived from measurements (three are those of functionals that match molecular beams, one of them RPBE), the mean absolute error was 0.41 eV (46% of the mean size) in rev-vdW-DF2, 0.50 (55%) in r²SCAN+rVV10, 0.35 (39%) in optB88-vdW and 0.16 (18%) in RPBE. On average rev-vdW-DF2 put the 7 from the gas 0.56 eV (77%) too low, the 5 splittings on the surface 0.29 eV (31%) too low and the 3 recombinations 0.28 eV (22%) too high. In rev-vdW-DF2, 29 differences between them of over 0.2 eV (0.87 on average) were 58% off, and 86% had the right sign. So rev-vdW-DF2 missed our pass mark (0.2 eV and 25%, with differences under 50% off and 85% right in sign). RPBE met it. Trends between faces are barely tested. No measured case had a halogen, a precursor or a large ligand, or was on Mo or a silicide.", "In all 26 whole reactions that were checked against tabulated enthalpies (of metal halides, carbonyls and RuO₄), all four methods put the way from the gaseous precursor to the film too far uphill, by a mean 1.6 to 1.9 eV a molecule (47% to 57% of the mean size). Their spread doesn't show this error, and how it's shared among the steps is unknown.", "A random 162 steps were searched again on PET-MAD alone, about three times as hard and from another seed. In rev-vdW-DF2 its top was over 0.1 eV lower (about 14% of a typical barrier) in 24, and that much higher in 11. Only 10 of the lower ones were converged saddles that lead to the products, and those were at most 0.5 eV lower.", "As a test of the program alone, VASP made r²SCAN+rVV10 single points on the same structures for 1099 steps of smaller fragments without spin. Its barriers differed from our DFT code's by a mean 0.004 eV (0.6% of their mean size), and by at most 0.03."], "outcome": "The top is a saddle that was converged on DFT's forces, with a negative curvature along its mode. DFT relaxations from its two sides gave the structures before and after it. Those could stop at 0.05 eV/Å, so either may be a shelf and no true minimum.", "top_above_the_reactants_eV": {"rev-vdW-DF2": 0.15, "r²SCAN+rVV10": 0.2, "optB88-vdW": 0.14, "RPBE": 0.08, "range": "0.12 eV, 84% of their mean size (0.06 eV without RPBE)"}, "reaction_energy_eV": {"rev-vdW-DF2": -0.64, "r²SCAN+rVV10": -0.63, "optB88-vdW": -0.58, "RPBE": -0.59, "range": "0.06 eV, 10% of their mean size (0.06 eV without RPBE)", "signs": "agree"}, "rates": {"about": "By transition-state theory, at kT/h over the highest in free energy of the top and the two sides, with no tunnelling, diffusion or count of equivalent paths. Where two fragments meet, a constant is per site, and is to be multiplied by both coverages. The adsorbate's atoms vibrate harmonically on a rigid slab, with imaginary modes and those under 50 cm⁻¹ raised to that, which understates the entropy of what is loosely bound.", "°C": [200, 300, 400], "forward": {"rev-vdW-DF2_zero_point_change_to_the_top_eV": -0.01, "rev-vdW-DF2_prefactor_over_the_top_at_300_°C_per_s": "5.4e+12", "log10_rate_constant_per_s": {"rev-vdW-DF2": [11.2, 11.5, 11.7], "r²SCAN+rVV10": [10.7, 11.1, 11.3], "optB88-vdW": [11.3, 11.6, 11.8], "RPBE": [11.9, 12.1, 12.2], "range": [1.2, 1.0, 0.9], "range_without_RPBE": [0.6, 0.5, 0.5]}}, "backward": {"rev-vdW-DF2_zero_point_change_to_the_top_eV": -0.02, "rev-vdW-DF2_prefactor_over_the_top_at_300_°C_per_s": "3.4e+12", "log10_rate_constant_per_s": {"rev-vdW-DF2": [4.3, 5.7, 6.8], "r²SCAN+rVV10": [3.9, 5.4, 6.5], "optB88-vdW": [5.0, 6.3, 7.3], "RPBE": [5.5, 6.8, 7.6], "range": [1.6, 1.4, 1.1], "range_without_RPBE": [1.1, 0.9, 0.8]}}}, "in_rev-vdW-DF2": {"apart": {"Ti(N(CH3)2)3*": "Ti to 3 Si and 1 Ti; N to 1 Si (×2)", "Ti(N(CH3)2)2*": "Ti to 4 Si and 2 Ti; N to 1 Si", "N(CH3)2*": "N to 1 Si and 1 Ti"}, "along_the_path": {"before": {"eV_against_the_top_on_the_structures_mesh": -0.06, "parting_Ti1–N24_Å": 2.29, "bonded": "Ti to 3 Si and 2 Ti; N to 1 Si (×2)"}, "top": {"eV_against_the_top_on_the_structures_mesh": 0.0, "parting_Ti1–N24_Å": 2.74, "bonded": "Ti to 4 Si and 2 Ti; N to 1 Si (×2)"}, "after": {"eV_against_the_top_on_the_structures_mesh": -0.16, "parting_Ti1–N24_Å": 3.61, "bonded": "Ti to 4 Si and 2 Ti; N to 1 Si (×2)"}}, "at_the_top": {"bonds_to_the_slab_Å": {"Ti1–Si(s)": [2.59, 2.7, 2.86, 2.98], "Ti1–Ti(s)": [2.9, 3.18], "N6–Si(s)": [1.87], "N24–Si(s)": [1.81]}, "own_bonds_Å": {"Ti1–N6": 2.21, "C2–N6": 1.48, "N6–C7": 1.48, "Ti1–N15": 1.93, "C11–N15": 1.45, "N15–C16": 1.45, "C20–N24": 1.47, "N24–C25": 1.47}, "bader_charge_e": -0.4, "bader_charges_e": {"Ti1": 1.49, "C2": 0.28, "N6": -1.4, "C7": 0.29, "C11": 0.34, "N15": -1.09, "C16": 0.34, "C20": 0.31, "N24": -1.37, "C25": 0.32}, "work_function_eV": {"clean": 4.95, "with_it": 4.04}, "d_band_centre_of_the_bonded_atoms_when_clean_eV": 1.02, "largest_move_of_a_slab_atom_Å": 0.26, "wavenumbers_cm-1": "50i 60 78 84 88 97 131 137 154 162 167 188 199 220 223 233 249 264 271 275 288 292 298 321 344 351 426 490 524 545 878 905 932 1005 1020 1029 1047 1068 1068 1098 1099 1115 1120 1121 1128 1196 1203 1218 1377 1379 1381 1399 1402 1405 1410 1414 1419 1423 1424 1427 1432 1435 1436 1445 1448 1460 2857 2867 2880 2885 2895 2897 2900 2901 2942 2961 2961 2981 2989 2993 2997 3008 3012 3021", "structure_Å": "Ti1 0.00 0.00 1.07; C2 -2.14 1.98 2.19; H3 -2.05 1.57 3.21; H4 -2.84 1.37 1.60; H5 -2.55 3.00 2.26; N6 -0.81 2.01 1.53; C7 0.11 2.83 2.35; H8 0.16 2.42 3.37; H9 1.12 2.81 1.92; H10 -0.24 3.87 2.39; C11 0.25 -0.27 3.97; H12 -0.82 -0.04 3.82; H13 0.32 -1.21 4.54; H14 0.68 0.53 4.60; N15 0.96 -0.36 2.70; C16 2.34 -0.75 2.93; H17 2.40 -1.71 3.48; H18 2.87 0.01 3.54; H19 2.89 -0.87 1.98; C20 -0.84 -3.13 2.66; H21 -1.35 -4.11 2.52; H22 -0.80 -2.93 3.75; H23 0.18 -3.21 2.28; N24 -1.57 -2.06 1.98; C25 -2.83 -1.79 2.67; H26 -3.51 -2.67 2.65; H27 -3.36 -0.95 2.21; H28 -2.64 -1.55 3.73; Si(s) 0.19 0.70 -1.82; Ti(s) 0.76 -1.77 -1.10; Ti(s) -2.31 0.11 -1.11; Si(s) 2.13 0.48 -0.32; Si(s) -0.87 2.36 -0.30; Si(s) -1.53 -2.03 0.17"}}, "notes": ["Whatever has over nine atoms other than H is in a wider cell than the rest. Each energy is taken against its own cell's clean slab."], "run_times": ["a search for a fragment's poses with the learned potential PET-MAD (154 atoms): 1,184 s on 16 vCPUs (AMD EPYC).", "a search for a step's saddles with the learned potential PET-MAD (154 atoms): 1,538 s on 16 vCPUs (Intel Xeon).", "rev-vdW-DF2 search for a saddle and its ends in our DFT code, with the learned potential PET-MAD choosing the steps (154 atoms): 1,317 s on 16 vCPUs (Intel Xeon).", "rev-vdW-DF2 relaxation of a slab in our DFT code (126 atoms): 64 s on 16 vCPUs (AMD EPYC).", "rev-vdW-DF2 single point on a slab in our DFT code, with a search for lower electronic states, 3 runs (126 to 154 atoms): 142 to 1,327 s each on 16 vCPUs (AMD EPYC, Intel Xeon).", "r²SCAN+rVV10 single point on a slab in our DFT code, with a search for lower electronic states, 2 runs (126 to 154 atoms): 212 to 318 s each on 16 vCPUs (AMD EPYC, Intel Xeon).", "optB88-vdW single point on a slab in our DFT code, with a search for lower electronic states, 2 runs (126 to 154 atoms): 75 to 140 s each on 16 vCPUs (Intel Xeon).", "RPBE single point on a slab in our DFT code, with a search for lower electronic states, 2 runs (126 to 154 atoms): 38 to 65 s each on 16 vCPUs (AMD EPYC, Intel Xeon).", "searches for saddles and their ends with a learned potential, and not DFT (154 atoms): 15 s on one shared H100.", "rev-vdW-DF2 force constants of an adsorbate by finite differences in our DFT code, 5 runs (154 atoms): 1,088 to 4,730 s each on 16 vCPUs (AMD EPYC, Intel Xeon)."]}